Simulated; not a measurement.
{"formula": "Cr3SnS8", "space_group": "R-3m", "property": "orbital make-up of the electronic states", "method": {"name": "r²SCAN, with Löwdin's projections of the states", "program": "our DFT code", "known_error": "In our tests on 61 crystals, our DFT code and VASP agreed within 0.05 eV on a centre and 1 point on a share nine times in ten, but another choice of orbitals often changes a share by 10 to 60% of itself, and typically moves a centre by 0.1 eV, or by 0.3 for an early metal's d and 0.7 for a metal's p."}, "notes": ["Our DFT code projects the states on free atoms' orbitals, made orthogonal by Löwdin's method, and our own script averages over energy, so counts and shares are approximate.", "A shell's centre is the mean energy of the middle 80% of its filled states, over all its element's atoms, and its marks are the means around their 10% and 90% points. Its count includes its share of the bonds, so a formally empty shell has one too.", "Energies are from the Fermi level, and states are counted down to −17 eV. A shell may have gaps between its marks, so its centre is a mean and needn't be a level. Weight in a distant band can pull a mark far out, and the centre too.", "Densities of states are of both spins, and are converged to about 5%, except beside narrow peaks and in dips. Those at the Fermi level are averaged over about 0.1 eV, so beside a steep edge they take in its tail.", "The rest of the states lies in shells that aren't named, such as most elements' outer s, or in no orbital, as between the atoms. Most metals' empty p shells aren't projected on, so their neighbours' counts and shares take in part of that weight.", "These states are calculated without spin–orbit coupling, which would split Sn 5p.", "The remaining notes are on the crystal's structure and ground state.", "Without a U, r²SCAN can turn an insulating sulfide or selenide with moments into a metal, as r²SCAN did GaV₄S₈ in our tests, though most such metals had no gap in HSE06 either.", "r²SCAN can give a metal moments that are too large, or that the real one lacks, and can choose the wrong order."], "caution": "The crystal's structure or ground state is in some doubt; see the notes after the results.", "values": {"filled_shells": {"Cr 3d": {"electrons_per_atom": 4.7, "centre_eV": -2.16, "lower_mark_eV": -5.6, "upper_mark_eV": -0.5}, "Sn 5s": {"electrons_per_atom": 1.2, "centre_eV": -7.94, "lower_mark_eV": -13.8, "upper_mark_eV": -3.7}, "Sn 5p": {"electrons_per_atom": 2.0, "centre_eV": null, "lower_mark_eV": null, "upper_mark_eV": -1.7}, "S 3p": {"electrons_per_atom": 4.5, "centre_eV": -2.61, "lower_mark_eV": -4.7, "upper_mark_eV": -0.7}}, "states_at_the_fermi_level_per_eV_per_atom": 0.56, "mean_states_per_eV_per_atom_in_ranges_from_the_fermi_level": {"−1.5 to 0 eV": 0.83, "−0.3 to 0 eV": 0.57, "0 to 0.3 eV": 0.53, "0 to 1.5 eV": 0.19}, "shares_at_the_fermi_level_percent": {"S 3p": 65, "Cr 3d": 32, "Sn 5p": 1, "the rest": 3}, "states_at_the_fermi_level_per_eV_per_atom_of_its_element": {"Cr 3d": 0.7, "Sn 5s": 0.006, "Sn 5p": 0.044, "S 3p": 0.54}}, "structure": {"cell": {"a": 6.753, "c": 18.147}, "sites": [["Cr", "9d", 0.5, 0, 0.5], ["Sn", "3a", 0, 0, 0], ["S", "6c", 0, 0, 0.2407], ["S", "18h", 0.1675, 0.8325, 0.5754]], "relaxed_in": "r²SCAN", "starting_structure": "a calculated one from the Materials Project"}, "ground_state": {"method": "r²SCAN", "program": "our DFT code", "energy_above_hull_meV_per_atom": 138, "magnetic_order": "ferromagnetic", "kind_of_order_is_decided_in_this_method": false}, "notes_on_the_results": {"notes": ["Part of Sn 5p lies far down, among the s bands, which pull its lower mark down to −13.0 eV, and can pull its centre too, which comes out at −6.43 eV, so neither is given as a value.", "Within 1.5 eV of the Fermi level the density of states, per eV and atom and averaged over about 0.1 eV, is highest (1.03) at −0.65 eV. Within 1.5 eV of the Fermi level it is lowest (0.021) at +0.85 eV.", "The remaining notes are on the crystal's structure and ground state.", "The magnetic order is undecided, since the lowest states are too close to rank with confidence."]}, "run_times": {"this_property": ["Our DFT code, r²SCAN single point with density of states (12 atoms, 7×7×7 k-mesh, 12×12×12 k-mesh for the density of states, spin-polarised): 42 s on 16 vCPUs (AMD EPYC)."]}}